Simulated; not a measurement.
{"formula": "Ni3OF5", "space_group": "Amm2", "property": "band gap", "method": {"name": "HSE06, without phonons or spin–orbit coupling", "program": "dft", "known_error": "In our tests on 44 magnetic insulators of 3d metals, HSE06 missed the measured gap, mostly an edge of absorption, by 0.7 eV on average, and was usually too wide."}, "notes": ["Whether the gap is direct is judged in the zone of the magnetic cell, which is twice as large as the crystal's primitive cell and folds its bands.", "Excitations within a partly filled d shell can absorb light far below this gap.", "The remaining notes are on the crystal's structure and ground state.", "r²SCAN+U can choose the wrong magnetic order, or give one to a crystal that really has none."], "structure": {"cell": {"a": 9.164, "b": 6.65, "c": 6.508}, "sites": [["Ni", "2a", 0, 0, 0], ["Ni", "2b", 0.5, 0, 0.4969], ["Ni", "4c", 0.1712, 0, 0.4986], ["Ni", "4c", 0.3332, 0, 0.0178], ["O", "4c", 0.3336, 0, 0.3112], ["F", "2a", 0, 0, 0.3046], ["F", "2a", 0, 0, 0.6944], ["F", "4c", 0.3348, 0, 0.7095], ["F", "4e", 0.5, 0.1978, 0.0085], ["F", "8f", 0.1664, 0.1976, 0.0039]], "relaxed_in": "r²SCAN+U (U = 2.4 eV on Ni)", "starting_structure": "a calculated one from the Alexandria database"}, "values": {"band_gap_eV": 2.6, "gap_type": "direct", "least_direct_gap_eV": 2.6, "sizes_of_the_largest_moments_within_atomic_spheres_μB": {"Ni": 1.82, "O": 0.81}}, "ground_state": {"method": "r²SCAN+U", "program": "dft", "energy_above_hull_meV_per_atom": 68, "band_gap_eV": 1.12, "magnetic_order": "antiferromagnetic"}, "run_times": {"this_property": ["HSE06 single point with band energies (36 atoms, 24 k-points, bands at 5 k-points, spin-polarised): 82 s on 32 vCPUs (Intel Xeon)."]}}